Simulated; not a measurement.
{"formula": "Tl2NpGeSe4", "space_group": "P2/m", "property": "relaxed structure and formation energy", "method": {"name": "r²SCAN+rVV10", "program": "dft", "known_error": "On compounds of Pa to Cm in our tests, with or without rVV10, it missed over 50 measured formation enthalpies by 0.07 to 0.08 eV per atom and 147 volumes by 2.2% on average."}, "notes": ["A learned potential took the relaxation's first steps, and DFT finished it. No distortion of lower symmetry was looked for, except any that an order of spins or orbitals brings, so the crystal may be unstable against one.", "The values with spin–orbit coupling rest on a further run, with no atom moved and the spins started along c. All the others leave it out. With Pa to Cm we haven't tested the coupling's effect on the formation energy against measurement, and it can differ much between functionals and between programs.", "The hull is built from a list of measured and predicted phases of these elements, in the same method. Most of those were relaxed by a learned potential and then loosely by DFT, which in a few left the potential's cell as it was.", "In our tests the cohesive energies of Th to Cm missed by up to 1 eV per atom.", "Without spin–orbit coupling, which lowers free atoms of Tl, Pb, Bi and Po, the cohesive energy is too high.", "A label such as Tl1 counts that element's sites, in the structure's order.", "Our list of phases has no other structure of this formula, so none was compared.", "A partly filled 5f shell has several states in r²SCAN, and a calculation can end in one that is up to 0.1 eV per atom above the lowest, with another gap and another ranking of the magnetic orders.", "The moments on neptunium are the spins alone, without the orbital moment, which opposes the spin and is usually as large or larger. The real moments on neptunium, and their order, may be quite different, or they may vanish.", "Neptunium has no stable isotope, so this crystal is radioactive.", "r²SCAN+rVV10 can choose the wrong magnetic order, or give one to a crystal that really has none."], "structure": {"cell": {"a": 7.164, "b": 4.146, "c": 7.873, "beta": 107.09}, "sites": [["Tl", "1a", 0, 0, 0], ["Tl", "1e", 0.5, 0.5, 0], ["Np", "1f", 0, 0.5, 0.5], ["Ge", "1g", 0.5, 0, 0.5], ["Se", "2m", 0.2354, 0, 0.7037], ["Se", "2n", 0.2626, 0.5, 0.3001]], "relaxed_in": "r²SCAN+rVV10", "before_relaxation": {"source": "a calculated one from the Alexandria database", "space_group": "P2/m", "cell": {"a": 7.254, "b": 4.187, "c": 7.961, "beta": 107.14}, "sites": [["Tl", "1a", 0, 0, 0], ["Tl", "1e", 0.5, 0.5, 0], ["Np", "1f", 0, 0.5, 0.5], ["Ge", "1g", 0.5, 0, 0.5], ["Se", "2m", 0.2319, 0, 0.6999], ["Se", "2n", 0.2621, 0.5, 0.3029]]}}, "values": {"formation_energy_eV_per_atom": -0.839, "energy_above_hull_meV_per_atom": 44, "cohesive_energy_eV_per_atom": 3.9, "band_gap_eV": 0.49, "gap_is_direct": false, "least_direct_gap_eV": 0.77, "density_g_per_cm3": 7.68, "volume_Å3_per_atom": 27.94, "magnetic_order": "antiferromagnetic", "kind_of_order_is_decided_in_this_method": true, "net_moment_μB_per_formula_unit": 0.0, "formation_energy_with_spin_orbit_eV_per_atom": -0.799, "band_gap_with_spin_orbit_eV": 0.48, "dimensions_of_bonding": 3, "is_polar": false, "nearest_neighbours_Å": {"Np–Se": 2.78, "Ge–Se": 2.82, "Tl–Se": 3.26}, "neighbours": {"Tl1": "6 Se (2 at 3.26 and 4 at 3.29 Å) [TlSe₆ octahedron, angles 78 to 102°]", "Tl2": "6 Se (4 at 3.28 and 2 at 3.29 Å) [TlSe₆ octahedron, angles 79 to 101°]", "Np": "6 Se (2 at 2.78 and 4 at 2.85 Å) [NpSe₆ octahedron, angles 86 to 94°]", "Ge": "6 Se (2 at 2.82 and 4 at 2.84 Å) [GeSe₆ octahedron, angles 86 to 94°]", "Se1": "1 Ge at 2.82 Å, 2 Np at 2.85 Å and 3 Tl (1 at 3.26 and 2 at 3.28 Å)", "Se2": "1 Np at 2.78 Å, 2 Ge at 2.84 Å and 3 Tl at 3.29 Å"}, "lowest_mixture_of_other_formulas": [{"formula": "Tl3GeSe3", "space_group": "P-1", "share_of_atoms": 0.486, "formation_energy_eV_per_atom": -0.448, "structure_is_by_analogy": true}, {"formula": "Np3Se5", "space_group": "Pnma", "share_of_atoms": 0.333, "formation_energy_eV_per_atom": -1.8, "structure_is_from": "the Materials Project"}, {"formula": "TlGeSe2", "space_group": "Pnma", "share_of_atoms": 0.167, "formation_energy_eV_per_atom": -0.393, "structure_is_from": "OQMD"}, {"formula": "Ge", "share_of_atoms": 0.014}], "energy_above_that_mixture_meV_per_atom": 44}, "notes_on_the_results": {"notes": ["Through its 6 Se, Tl1 shares edges with 6 Tl, 4 Np and 2 Ge, and corners with 6 Ge. Through its 6 Se, Tl2 shares edges with 6 Tl, 2 Np and 4 Ge, and corners with 6 Np. Through its 6 Se, Np shares edges with 6 Tl, 2 Np and 4 Ge, and corners with 6 Tl. Through its 6 Se, Ge shares edges with 6 Tl, 4 Np and 2 Ge, and corners with 6 Tl.", "The formation energy is relative to hcp Tl, α-Np, diamond Ge and trigonal Se.", "Its gap is called direct or indirect in the zone of the magnetic cell, which is twice as large as the crystal's primitive cell and folds its bands. r²SCAN puts the filled 5f levels of neptunium too high and the empty ones too low, so the real gap may be much wider than r²SCAN's.", "Spin–orbit coupling changes the gap by at most a third, and on average narrows the direct gaps by under a third of the least one, so the bands are taken not to be inverted by it."]}, "run_times": {"relaxation_and_ground_state": ["The learned potential PET-OMat, first guess at the structure, which DFT may not use (8 atoms): 10 s on 4 vCPUs (AMD EPYC).", "r²SCAN+rVV10 single point, 4 runs (8 atoms, spin-polarised): from 66 s (96 k-points, light settings) to 2.4 min (48 k-points) on 4 vCPUs, summing to 6.1 min.", "r²SCAN+rVV10 single point, 8 runs (spin-polarised): from 22 s (16 atoms, 48 k-points, light settings) to 81 s (8 atoms, 256 k-points) on 16 vCPUs, summing to 4.9 min.", "r²SCAN+rVV10 relaxation, 4 runs (spin-polarised): from 53 s (8 atoms, 168 k-points, 4 steps) to 3.5 min (16 atoms, 100 k-points, 3 steps) on 16 vCPUs, summing to 9.0 min.", "r²SCAN+rVV10 single point with band energies, 3 runs (16 atoms, spin-polarised): from 34 s (30 k-points, bands at 13 k-points) to 3.0 min (100 k-points, bands at 116 k-points) on 16 vCPUs, summing to 4.7 min.", "r²SCAN+rVV10+SOC single point with band energies, 2 runs (16 atoms, 30 k-points): 9.8 min (bands at 13 k-points) and 33 min (with a search for the band edges over many further k-points) on 16 vCPUs.", "Together these used 17 vCPU-hours."]}}